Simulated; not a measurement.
{"formula": "Sc2PtCu2AuAl2", "space_group": "P-4m2", "property": "relaxed structure and formation energy", "method": {"name": "r²SCAN", "program": "dft", "known_error": "On alloys and other crystals with few anions or none in our tests, it missed measured formation enthalpies by 0.05 eV per atom and volumes by 1.5% on average. Its competing phases and elements may have used any of our builds. Put on one zero, their energies agreed within 0.13 meV per atom in nine of ten, but about one magnetic run in fifty ended in another state."}, "notes": ["A learned potential took the relaxation's first steps, and DFT finished it. No distortion of lower symmetry was looked for, except any that an order of spins or orbitals brings, so the crystal may be unstable against one.", "The values with spin–orbit coupling rest on a further run, with no atom moved. All the others leave it out.", "The hull is built from a list of measured and predicted phases of these elements, in the same method. Most of those were relaxed by a learned potential and then loosely by DFT, which in a few left the potential's cell as it was.", "In our tests the cohesive energies of 22 transition metals missed by 0.4 eV per atom on average, and a compound carries its elements' errors in proportion.", "The states at the Fermi level are averaged over about 0.1 eV.", "A label such as Cu1 counts that element's sites, in the structure's order.", "Our list of phases has no other structure of this formula, so none was compared."], "values": {"formation_energy_eV_per_atom": -0.715, "energy_above_hull_meV_per_atom": 70, "cohesive_energy_eV_per_atom": 4.73, "band_gap_eV": 0.0, "states_at_fermi_level_per_eV_per_atom": 0.47, "unenhanced_sommerfeld_coefficient_mJ_per_K2_per_mol_of_atoms": 1.12, "density_g_per_cm3": 8.73, "volume_Å3_per_atom": 15.76, "magnetic_order": "none", "formation_energy_with_spin_orbit_eV_per_atom": -0.722, "band_gap_with_spin_orbit_eV": 0.0, "states_at_fermi_level_with_spin_orbit_per_eV_per_atom": 0.47, "dimensions_of_bonding": 3, "is_polar": false, "nearest_neighbours_Å": {"Cu–Al": 2.71, "Pt–Al": 2.71, "Sc–Cu": 2.72, "Sc–Pt": 2.72, "Sc–Au": 2.75}, "neighbours": {"Sc": "2 Pt at 2.72 Å, 4 Cu (2 at 2.72 and 2 at 2.75 Å), 2 Au at 2.75 Å and 6 Al (1 at 3.09, 4 at 3.15 and 1 at 3.24 Å)", "Pt": "4 Al at 2.71 Å, 4 Sc at 2.72 Å and 6 Cu (4 at 3.15 and 2 at 3.17 Å)", "Cu1": "4 Al at 2.71 Å, 4 Sc at 2.72 Å, 4 Pt at 3.15 Å and 2 Au at 3.17 Å", "Cu2": "4 Sc at 2.75 Å, 4 Al at 2.76 Å, 4 Au at 3.15 Å and 2 Pt at 3.17 Å", "Au": "4 Sc at 2.75 Å, 4 Al at 2.76 Å and 6 Cu (4 at 3.15 and 2 at 3.17 Å)", "Al": "2 Pt at 2.71 Å, 4 Cu (2 at 2.71 and 2 at 2.76 Å), 2 Au at 2.76 Å and 6 Sc (1 at 3.09, 4 at 3.15 and 1 at 3.24 Å)"}, "lowest_mixture_of_other_formulas": [{"formula": "ScPtAl", "space_group": "Pnma", "share_of_atoms": 0.375, "formation_energy_eV_per_atom": -1.232, "structure_is_by_analogy": true}, {"formula": "Sc6Cu16Al7", "space_group": "Fm-3m", "share_of_atoms": 0.234, "formation_energy_eV_per_atom": -0.403, "structure_is_by_analogy": true}, {"formula": "Cu3Al", "space_group": "Pmmn", "share_of_atoms": 0.161, "formation_energy_eV_per_atom": -0.199, "structure_is_from": "the Materials Project"}, {"formula": "ScAu2", "space_group": "I4/mmm", "share_of_atoms": 0.145, "formation_energy_eV_per_atom": -0.874, "structure_is_from": "the Materials Project"}, {"formula": "ScAuAl", "space_group": "P-62c", "share_of_atoms": 0.085, "formation_energy_eV_per_atom": -0.824, "structure_is_from": "the Materials Project"}], "energy_above_that_mixture_meV_per_atom": 70}, "structure": {"cell": {"a": 4.461, "c": 6.333}, "sites": [["Sc", "2g", 0, 0.5, 0.2462], ["Pt", "1a", 0, 0, 0], ["Cu", "1b", 0.5, 0.5, 0], ["Cu", "1d", 0, 0, 0.5], ["Au", "1c", 0.5, 0.5, 0.5], ["Al", "2g", 0, 0.5, 0.7579]], "relaxed_in": "r²SCAN", "before_relaxation": {"source": "a calculated one from the Open Quantum Materials Database", "space_group": "P-4m2", "cell": {"a": 4.486, "c": 6.366}, "sites": [["Sc", "2g", 0, 0.5, 0.2447], ["Pt", "1a", 0, 0, 0], ["Cu", "1b", 0.5, 0.5, 0], ["Cu", "1d", 0, 0, 0.5], ["Au", "1c", 0.5, 0.5, 0.5], ["Al", "2g", 0, 0.5, 0.7566]]}}, "notes_on_the_results": {"notes": ["The formation energy is relative to hcp Sc (ferromagnetic in r²SCAN, unlike the real metal; the moments lower that metal by about 40 meV per Sc atom), fcc Pt, fcc Cu, fcc Au and fcc Al.", "No lower state came from starting with parallel or opposed spins."]}, "run_times": {"relaxation_and_ground_state": ["The learned potential PET-MAD, first guess at the structure, which DFT may not use (8 atoms): 9 s on 4 vCPUs (Intel Xeon).", "r²SCAN single point, 9 runs: from 12 s (8 atoms, 256 k-points, light settings) to 28 s (16 atoms, 128 k-points, spin-polarised, light settings) on 4 vCPUs (AMD EPYC), summing to 2.9 min.", "r²SCAN single point, 2 runs (16 atoms, 128 k-points, spin-polarised, light settings): 14 to 17 s each on 16 vCPUs (AMD EPYC).", "r²SCAN relaxation (8 atoms, 294 k-points, 3 steps): 17 s on 4 vCPUs (AMD EPYC).", "r²SCAN single point with band energies (8 atoms, 392 k-points, bands at 186 k-points): 25 s on 4 vCPUs (AMD EPYC).", "r²SCAN single point with density of states (8 atoms, 245 k-points, 1,960-point k-mesh for the density of states): 19 s on 4 vCPUs (AMD EPYC).", "r²SCAN+SOC single point with density of states (8 atoms, 245 k-points, 1,960-point k-mesh for the density of states): 26 s on 16 vCPUs (AMD EPYC).", "Together these used 31 vCPU-minutes."]}}